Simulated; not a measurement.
{"formula": "YAl", "space_group": "Cmcm", "property": "optical response and colour of a metal", "method": {"name": "r²SCAN", "program": "dft", "known_error": "In our tests on 21 metals, its reflectance near 633 nm missed the measured one by 4 percentage points in the median, but by 19 to 28 in copper, TiN and AuAl₂, and in an earlier test by 38 in VN."}, "notes": ["The spectrum is that of independent particles, without local fields or spin–orbit coupling. The free electrons' damping isn't calculated, but taken as 0.1 eV. The transitions between bands are smeared by 0.1 eV, and their lifetimes, which would smooth peaks and dips, are left out.", "A reflectance is a flat surface's at normal incidence, and the colour is that of its mirror reflection in daylight. They and ε are means over polarisations. The film is free-standing and has that mean ε, and the sunlight is AM1.5G. The sphere is far smaller than the wavelength, and a value for a range is a mean over photon energy.", "The lowest plasmon is taken as the first energy at which ε₁ rises through zero with an ε₂ under 2, or under 5 if that zero is sharp. The strongest peak of energy loss can lie far higher. Over 8 eV ε₁ often grazes zero, so the plasmon can be many eV wide, and another zero could have counted. Its energy hasn't been tested against measurement.", "The remaining notes are on the crystal's structure and ground state.", "A crystal with this formula and space group has been made, but this one began from another, predicted structure, and needn't have the same arrangement of atoms."], "values": {"unscreened_plasma_energy_of_free_electrons_eV": 2.62, "least_unscreened_plasma_energy_over_polarisations_eV": 1.9, "polarisation_of_plasmon_and_onset": "along c", "lowest_plasmon_eV": 13.49, "interband_onset_eV": null, "reflectance_percent": {"450 nm": 50, "550 nm": 54, "633 nm": 57, "650 nm": 58}, "permittivity_at_633_nm": {"ε1": -3.3, "ε2": 19}, "interband_ε2": {"0.5 eV": 47, "0.75 eV": 42, "1 eV": 39, "1.25 eV": 32, "1.5 eV": 31, "2 eV": 19, "3 eV": 11, "5 eV": 7.9}, "plasmonic_quality_−ε1/ε2_at_633_nm": 0.18, "colour_CIELAB": {"L*": 79, "a*": 1, "b*": 5, "C*": 5}, "sunlight_absorbed_by_an_opaque_piece_percent": 42, "daylight_through_a_10_nm_film_percent": 27, "width_of_hyperbolic_range_eV": 0.0, "absorption_of_a_small_sphere_in_water_um2_per_um3": {"400 to 700 nm": 19, "700 to 1350 nm": 4.5}, "mean_interband_ε2_from_800_to_2500_nm": 38}, "structure": {"cell": {"a": 8.974, "b": 7.467, "c": 5.62}, "sites": [["Y", "8g", 0.1845, 0.3483, 0.25], ["Al", "4a", 0, 0, 0], ["Al", "4c", 0, 0.6916, 0.25]], "relaxed_in": "r²SCAN", "starting_structure": "a calculated one from the Alexandria database"}, "ground_state": {"method": "r²SCAN", "program": "dft", "energy_above_hull_meV_per_atom": 9, "magnetic_order": "none"}, "notes_on_the_results": {"notes": ["The free electrons' plasma energy is 2.62 eV (1.9 along a, 2.6 along b and 3.2 along c). The plasmon is given for light polarised along c, where the crystal conducts best. That polarisation's ε₁ first rises through zero at 0.67 eV, but with an ε₂ of 53 that is too damped to count as a plasmon. The lowest zero that is sharp, or has little loss, is the plasmon at 13.49 eV.", "For light polarised along c, the ε₂ of the transitions between bands is already over 1 at 0.3 eV, the lowest energy that is looked at, so no onset is given. A clear window, in which it stays under 1 just above the plasmon, is looked for only where the plasmon lies under 5 eV.", "At 633 nm, depending on the polarisation, it reflects 55% along a, 58% along b and 57% along c, a contrast of 3 points.", "The absorption of a small sphere of it in water has no strong, clear peak between 0.5 and 5 eV, but rises to 69 μm² per μm³ by 5 eV. The sphere's plasmon needs ε₁ near −3.5 and a small ε₂.", "From 2.96 eV to 3.95 eV, ε₁ is negative for one polarisation and positive for another, and that is the widest of several such stretches. But to count as hyperbolic it has to be larger in size than ε₂ in both, and no such range is 0.05 eV wide. Within that stretch it comes nearest at 3.80 eV, where ε is 2.2 + 11i along a, 0.23 + 11i along b and −2.5 + 10i along c.", "The remaining notes are on the crystal's structure and ground state.", "The crystal lies 9 meV per atom above another structure of this formula, one built by analogy with a form of TbAl, in space group Pbcm."]}, "run_times": {"this_property": ["r²SCAN single point with independent-particle optics (8 atoms, 336 k-points, 168-point k-mesh for the optics, 102 bands, k·p interpolation between the k-points): 55 s on 4 vCPUs (Intel Xeon)."]}}